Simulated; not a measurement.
{"formula": "RuO4", "space_group": "P-43n", "property": "effective masses", "method": {"name": "r²SCAN+rVV10 without spin–orbit coupling or phonons, as the bare bands' conductivity masses, averaged over each edge's carriers at 300 K", "program": "The DFT code and BoltzTraP2 26.3.1"}, "notes": ["The distance to the next band is the least at one k-point, among the states within 0.1 eV of the edge.", "The remaining notes are on the crystal's structure and ground state.", "In a crystal of molecules, the gap in r²SCAN+rVV10 was typically 35 to 45% narrower than by G₀W₀ in our tests."], "caution": "Some of these results are doubtful; see the notes after them.", "structure": {"cell": {"a": 8.308}, "sites": [["Ru", "2a", 0, 0, 0], ["Ru", "6c", 0.25, 0.5, 0], ["O", "8e", 0.117, 0.117, 0.117], ["O", "24i", 0.1164, 0.3664, 0.3819]], "relaxed_in": "r²SCAN+rVV10", "starting_structure": "a calculated one from the Materials Project"}, "values": {"electron_mass_mₑ": 2.7, "electron_density_of_states_mass_mₑ": 4.0, "effective_density_of_conduction_states_at_300_K_per_cm3": 2e+20, "conduction_bottom_at": "Γ", "distance_to_the_next_conduction_band_eV": 0.0, "hole_mass_mₑ": 5.7, "hole_density_of_states_mass_mₑ": 9.4, "effective_density_of_valence_states_at_300_K_per_cm3": 7.2e+20, "valence_top_at": "Γ", "distance_to_the_next_valence_band_eV": 0.0}, "ground_state": {"method": "r²SCAN+rVV10", "program": "dft", "energy_above_hull_meV_per_atom": 88, "magnetic_order": "none"}, "notes_on_the_results": {"notes": ["Two bands meet at the conduction bottom, to within 5 meV.", "Three bands meet at the valence top, to within 5 meV."], "on_the_method": {"known_error": "We have no test on crystals of molecules or on bands as narrow as its holes', whose masses depend strongly on the functional, and whose real carriers often hop as small polarons."}}, "run_times": {"this_property": ["r²SCAN+rVV10 single point with band energies, 5 runs (40 atoms, 3×3×3 k-mesh): from 18 s (bands at 10 k-points) to 4.1 min (bands at 320 k-points) on 16 vCPUs, summing to 7.2 min.", "BoltzTraP2, band interpolation and Boltzmann transport (40 atoms, 40 bands, 60 irreducible k-points): 5 s on 4 vCPUs (Intel Xeon).", "Together these used 1.9 vCPU-hours."]}}